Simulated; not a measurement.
{"formula": "MgGeSiO5", "space_group": "C2/c", "property": "band gap", "method": {"name": "HSE06, without phonons or spin–orbit coupling, but for the values that name the coupling", "program": "dft", "known_error": "In our tests on crystals other than halides to which it gave 4 to 6 eV, HSE06 missed 14 measured band gaps by 0.4 eV on average, nearly always too narrow, and 28 edges of absorption by as much, either way."}, "notes": ["Coordinates of k are in the reciprocal axes of the conventional cell."], "values": {"band_gap_eV": 5.63, "gap_type": "indirect", "valence_top_at": "zone-boundary point k = (0.5, 0.5, 0)", "conduction_bottom_at": "Γ", "least_direct_gap_eV": 6.0, "least_direct_gap_at": "Γ", "band_gap_with_spin_orbit_eV": 5.64}, "structure": {"cell": {"a": 6.993, "b": 8.044, "c": 6.833, "beta": 117.78}, "sites": [["Mg", "4e", 0, 0.3115, 0.25], ["Ge", "4a", 0, 0, 0], ["Si", "4e", 0, 0.65, 0.25], ["O", "4e", 0, 0.0703, 0.25], ["O", "8f", 0.0257, 0.2366, 0.5658], ["O", "8f", 0.1942, 0.4872, 0.8606]], "relaxed_in": "r²SCAN", "starting_structure": "a calculated one from the Alexandria database"}, "ground_state": {"method": "r²SCAN", "program": "dft", "energy_above_hull_meV_per_atom": 47, "band_gap_eV": 4.43, "magnetic_order": "none"}, "notes_on_the_results": {"notes": ["The gap with spin–orbit coupling is HSE06's, plus the 0.01 eV that the coupling adds to the gap in r²SCAN on this structure."]}, "run_times": {"this_property": ["HSE06 single point with band energies (16 atoms, 45 k-points, bands at 5 k-points): 14 s on 16 vCPUs (AMD EPYC).", "r²SCAN+SOC single point with band energies (16 atoms, 63 k-points, with a search for the band edges over many further k-points): 16 s on 16 vCPUs (AMD EPYC).", "Together these used 8.0 vCPU-minutes.", "Of these, the runs added for a study of the band edges with spin–orbit coupling (methods run: r²SCAN+SOC) used 4.3 vCPU-minutes.", "A calculation may also rest on runs that weren't added for it."]}}